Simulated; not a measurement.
{"step": "Ru(C6H6)(chd)* → Ru(chd)* + C6H6*", "covered_by": "H*, 12 in the cell, or 7.5 a nm²", "abbreviations": {"chd": "1,3-cyclohexadiene, C6H8", "C6H6": "benzene, C6H6"}, "face": "Ru(0001)", "about": "Part of a network of reactions for the thermal atomic layer deposition of Ru on itself. The slab was cut from the crystal at rev-vdW-DF2's lattice (a = 2.711, c = 4.276 Å), and is 6.4 Å thick, with its lowest 50% of atoms held. In rev-vdW-DF2's tests of this slab with Cl, CO and an adatom, a finer k-mesh than the energies' moved an energy of adsorption by up to 0.01 eV (0.5%), a wider cell (where the site was the same) by 0.01 eV (0.6%), and more held layers by 0.07 eV (3.3%), where the percentages are of those energies' mean size.", "method": "Plane-wave PAW DFT in our DFT code. rev-vdW-DF2 made the structures and vibrations, from starts that learned potentials proposed, and r²SCAN+rVV10, optB88-vdW and RPBE are single points on those structures. optB88-vdW is close kin to rev-vdW-DF2, so their agreement shows little. RPBE has no dispersion, so it binds large fragments too weakly, to the slab and to each other. A star marks what is adsorbed. Energies are electronic, with no zero-point energy unless they say so. PET-MAD ran with D3 dispersion. The slab is Ru100, with its lowest 50 atoms held, in a cell of 1.59 nm² by 27.5 Å, with a dipole correction. Its k-mesh is 2×2 shifted for structures and 3×3 shifted for energies, which are extrapolated from a Gaussian smearing of 0.2 eV. Each energy had a search for lower electronic states. rev-vdW-DF2's also tested for a magnet, and the other methods have spin only where it found one. In a bond or a structure the slab's atoms are marked (s) and the layer's (l), and z is from the slab's highest atom under the layer alone. Atoms count as bonded within 1.22 times the sum of their covalent radii plus 0.1 Å, and hollows of different stacking aren't told apart. Wavenumbers are with the slab held still, so by the reduced mass the stretch of a bond to one of its atoms is too low, by up to about half where that atom is much the lighter. The layer is held still too, so the stretch of a heavy atom's bond to one of its light atoms can be several times too low. The layer's copies are spectators, and whatever the equation names is added to them. Every structure has that same count, which stay whole on the slab but are arranged anew, and its energy is taken against the layer alone, as its own search arranged it, which needn't be the lowest way. What is added can squeeze the spectators into the rest of a small cell, which can cost more than on a wide face at this coverage. Only a metal atom that is added, bare or in a complex, may bond to spectators, and not if one of its ligands is their like. Any other bond to one counts as another species, and so as another step. Whether such a layer would form, or last at a process's temperature, isn't tested here. Each reactant and product is at its lowest found, in a cell of its own with the whole layer. But Ru(C6H6)(chd)* was sought by landing the free molecule, so a lower form may lie behind a barrier. A path may pass through such a form, and the values still count from the given one.", "the_layer_alone_in_rev-vdW-DF2": {"copies_by_their_bonds": {"H to 3 Ru": 12}}, "search": "The learned potential PET-MAD began 64 scans, and refined the lowest. DFT tried 2 of its lowest paths, and a lower one may exist. Moves between sites, of the spectators too, are taken to be faster than the step.", "known_errors": ["Against 15 barriers of small molecules on Ru, Rh, Ir and NiAl, derived from measurements (three are those of functionals that match molecular beams, one of them RPBE), the mean absolute error was 0.41 eV (46% of the mean size) in rev-vdW-DF2, 0.50 (55%) in r²SCAN+rVV10, 0.35 (39%) in optB88-vdW and 0.16 (18%) in RPBE. On average rev-vdW-DF2 put the 7 from the gas 0.56 eV (77%) too low, the 5 splittings on the surface 0.29 eV (31%) too low and the 3 recombinations 0.28 eV (22%) too high. In rev-vdW-DF2, 29 differences between them of over 0.2 eV (0.87 on average) were 58% off, and 86% had the right sign. So rev-vdW-DF2 missed our pass mark (0.2 eV and 25%, with differences under 50% off and 85% right in sign). RPBE met it. Trends between faces are barely tested. No measured case had a halogen, a precursor or a large ligand, or was on Mo or a silicide.", "In all 26 whole reactions that were checked against tabulated enthalpies (of metal halides, carbonyls and RuO₄), all four methods put the way from the gaseous precursor to the film too far uphill, by a mean 1.6 to 1.9 eV a molecule (47% to 57% of the mean size). Their spread doesn't show this error, and how it's shared among the steps is unknown.", "That check is of clean faces. Among spectators only two values were checked, water's binding among O on Ru and CO's barrier to burning among O on Rh (with 0.44 of a layer, against the measured 0.5), and the mean absolute error was 0.18 eV (20% of the mean size) in rev-vdW-DF2, 0.33 (37%) in r²SCAN+rVV10, 0.18 (21%) in optB88-vdW and 0.27 (30%) in RPBE. These are too few for a pass.", "A lower arrangement may exist. A fragment that is no step's reactant has seldom had such a start.", "It found one for 1 of the 2 that had none.", "In 14 random cases with no spin in the narrower cells, VASP's r²SCAN+rVV10 gave the saddles' heights over their two ends within 0.008 eV of this program's on average (1.0% of their mean size), and 0.04 eV at worst."], "outcome": "On the lowest proposed path DFT couldn't converge this step's saddle, so the barrier is only an estimate, which may be too high or too low. The top is no stationary point: DFT relaxed it with its reacting coordinates held where PET-MAD's path was highest, and with springs on any other bond within the adsorbate that was about to part. ", "in_rev-vdW-DF2": {"apart": {"Ru(C6H6)(chd)*": "C to 1 Ru (×4)"}, "at_the_top": {"bonds_to_the_slab_Å": {"C16–Ru(s)": [2.24], "C18–Ru(s)": [2.23], "C20–Ru(s)": [2.21], "C22–Ru(s)": [2.24], "C24–Ru(s)": [2.24], "C26–Ru(s)": [2.25]}, "own_bonds_Å": {"Ru1–C2": 2.1, "Ru1–C4": 2.1, "C2–C4": 1.43, "Ru1–C6": 2.13, "C4–C6": 1.43, "C6–C8": 1.51, "C8–C11": 1.54, "Ru1–C14": 2.12, "C2–C14": 1.44, "C11–C14": 1.52, "Ru1–C18": 2.18, "C16–C18": 1.46, "Ru1–H19": 1.9, "C18–H19": 1.17, "Ru1–C20": 2.51, "C18–C20": 1.46, "C20–C22": 1.47, "C22–C24": 1.43, "C16–C26": 1.43, "C24–C26": 1.46}, "bader_charge_e": -0.25, "bader_charges_e": {"Ru1": 0.47, "C2": -0.12, "C4": -0.1, "C6": -0.08, "C8": 0.05, "C11": 0.05, "C14": -0.07, "C16": -0.1, "C18": -0.27, "C20": -0.18, "C22": -0.1, "C24": -0.1, "C26": -0.1}, "work_function_eV": {"the_layer_alone": 5.31, "with_it": 4.24}, "wavenumbers_cm-1": "65i 25 44 47 69 86 99 109 150 166 245 298 327 374 392 406 436 448 468 504 533 553 566 582 601 717 767 767 772 786 800 813 828 836 849 854 861 874 904 906 944 969 979 992 995 1046 1087 1088 1116 1118 1157 1160 1215 1244 1284 1293 1305 1311 1350 1355 1375 1383 1396 1406 1408 1428 1437 2210 2853 2894 2905 2938 2956 3015 3026 3051 3057 3061 3062 3069 3079", "to_the_nearest_spectators_Å": ["H12–H(l) 2.27", "H9–H(l) 2.36", "H9–H(l) 2.62"]}}, "notes": ["The clean face's top is no saddle.", "In RPBE the reactant lies above the free molecule at this structure, so barriers and rates from that state mean little there."], "doubts": ["The barrier to getting through the layer from the gas has no estimate here, and may be what limits this step."], "run_times": ["a search for a fragment's layers with the learned potential PET-MAD (138 atoms): 2,236 s on 16 vCPUs (AMD EPYC).", "anneals by molecular dynamics, and relaxations with a learned potential, and not DFT (112 atoms): 96 s on one shared H100.", "relaxations with a learned potential, and not DFT (112 atoms): 1 s on one shared H100.", "rev-vdW-DF2 relaxation of a slab in our DFT code, 4 runs (112 atoms): 59 to 76 s each on 16 vCPUs (AMD EPYC).", "rev-vdW-DF2 single point on a slab in our DFT code, with a search for lower electronic states, 4 runs (112 to 139 atoms): 43 to 1,371 s each on 16 vCPUs (AMD EPYC).", "a search for a fragment's poses with the learned potential PET-MAD (127 atoms): 364 s on 16 vCPUs (AMD EPYC).", "a search for a step's saddles with the learned potential PET-MAD, 2 runs (127 to 139 atoms): 5,290 to 6,499 s each on 16 vCPUs (AMD EPYC).", "a search for a fragment's poses among spectators with the learned potential PET-MAD (139 atoms): 275 s on 16 vCPUs (AMD EPYC).", "rev-vdW-DF2 search for a saddle and its ends in our DFT code, with the learned potential PET-MAD choosing the steps (139 atoms): 10,155 s on 16 vCPUs (AMD EPYC).", "r²SCAN+rVV10 single point on a slab in our DFT code, with a search for lower electronic states, 2 runs (112 to 139 atoms): 320 to 529 s each on 16 vCPUs (AMD EPYC).", "optB88-vdW single point on a slab in our DFT code, with a search for lower electronic states, 2 runs (112 to 139 atoms): 93 to 225 s each on 16 vCPUs (AMD EPYC).", "RPBE single point on a slab in our DFT code, with a search for lower electronic states, 2 runs (112 to 139 atoms): 63 to 156 s each on 16 vCPUs (AMD EPYC).", "rev-vdW-DF2 force constants of an adsorbate by finite differences in our DFT code, 5 runs (139 atoms): 1,568 to 2,045 s each on 16 vCPUs (AMD EPYC)."]}